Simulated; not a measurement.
{"material": "amorphous P₀.₇La₀.₃O₂.₂ on 4H-SiC", "family": "amorphous insulators on GaN and silicon carbide", "design": {"channel": "4H-SiC", "host": "P", "guest": "La", "share": 0.3, "nitrogen": 0}, "what": "one periodic stack of amorphous P₀.₇La₀.₃O₂.₂ and 4H-SiC(0001), with two interfaces", "formula": "La9C120H24O78P21Si120", "method": "Quenched from the melt with the learned potential PET-MAD, and partly relaxed in r²SCAN with the channel's inner planes held. The barriers use this stack's line-up, HSE06 edges for the channel, and dielectric-dependent PBE0 edges for the vibrating glass. The channel is two mirrored halves, whose backs are capped with hydrogen and face each other across a gap.", "check_against_measurements": {"summary": "Barriers for holes were compared with 18 photoemission values from three groups, mostly of simple oxides on GaN. A change of insulator within one group's values was 0.63 eV off, against 1.03 eV for predicting no change, but among the metal oxides alone it was hardly better than predicting no change. Barriers for electrons failed the same check (1.6 eV off, no better than no change), and oxynitrides, the interface's own dipole and the other properties are unchecked.", "properties": {"barrier for holes": {"bar": "missed, with an error in a change of 0.63 eV, where 0.5 was allowed and predicting no change gives 1.03", "least_change_taken_as_resolved": "0.65 eV"}}, "failed": {"barrier for electrons": "an error in a change of 1.63 eV, against a bar of 0.50 and 1.60 for predicting no change"}}, "known_limit": "Against 12 measured cases on GaN and SiC, ten of this method's conduction edges were within about 0.8 eV, as often high as low. MgO's was about 3 eV too low, and that of an oxide of Al and Ti 1.5 eV too high. So a change in the barrier for electrons between insulators was no better than predicting none.", "caveats": ["By our own rule, a cell is partly crystallised if its cations' strongest Bragg peak is over half a perfect crystal's. Glassy ones have 0.15 to 0.4 of it, and some lie between.", "The hybrid's gaps of these glasses can miss those of real films by about 2 eV either way. Silica's is 9.9 eV against a measured 8.9 (Afanas'ev and Stesmans, 2000), and MgO's barriers on GaN are 2.3 eV for holes and 0.1 for electrons, against a measured 1.2 and 2.8 (Supardan and colleagues, 2019)."], "quench_ps": 13.8, "partly_crystallised": false, "strongest_bragg_peak_of_the_cations": 0.241, "barriers_ev": {"electrons": 4.111, "holes": 1.5}, "r2scan_gap_at_one_k_point_ev": 2.505, "largest_force_left_ev_angstrom": 0.109, "structure_from_learned_potential": {"lattice_angstrom": [[9.228, 5.328, 0.0], [-9.228, 5.328, 0.0], [0.0, 0.0, 44.4]], "sites_fractional": [["Si", 0.997, 0.4984, 0.6166], ["Si", 0.1708, 0.8379, 0.6164], ["Si", 0.0021, 0.0087, 0.6185], ["Si", 0.1683, 0.3336, 0.6169], ["Si", 0.3322, 0.669, 0.6205], ["Si", 0.3401, 0.1648, 0.615], ["Si", 0.5021, 0.5039, 0.6174], ["Si", 0.6675, 0.8392, 0.6182], ["Si", 0.4997, 0.9982, 0.6141], ["Si", 0.6697, 0.3324, 0.6148], ["Si", 0.8227, 0.6624, 0.6191], ["Si", 0.8332, 0.1694, 0.6153], ["C", 0.1642, 0.6668, 0.6044], ["C", 0.3338, 0.999, 0.6003], ["C", 0.1712, 0.1677, 0.6036], ["C", 0.3336, 0.5016, 0.6047], ["C", 0.4985, 0.8314, 0.6031], ["C", 0.5031, 0.336, 0.6034], ["C", 0.6656, 0.67, 0.6031], ["C", 0.8366, 0.0044, 0.6032], ["C", 0.6663, 0.1655, 0.6014], ["C", 0.8333, 0.503, 0.6028], ["C", 0.9968, 0.8343, 0.6071], ["C", 0.0022, 0.335, 0.6026], ["Si", 0.1665, 0.6667, 0.561], ["Si", 0.3332, 0.9994, 0.559], ["Si", 0.1671, 0.1666, 0.5604], ["Si", 0.3336, 0.5009, 0.5612], ["Si", 0.4994, 0.8321, 0.5606], ["Si", 0.5006, 0.3341, 0.5602], ["Si", 0.6664, 0.6673, 0.5607], ["Si", 0.834, 0.0007, 0.5605], ["Si", 0.6666, 0.1662, 0.5594], ["Si", 0.8335, 0.5012, 0.5602], ["Si", 0.9987, 0.8333, 0.5615], ["Si", 0.0007, 0.3338, 0.5601], ["C", 0.1667, 0.5, 0.5465], ["C", 0.3333, 0.8333, 0.5465], ["C", 0.1667, 1.0, 0.5465], ["C", 0.3333, 0.3333, 0.5465], ["C", 0.5, 0.6667, 0.5465], ["C", 0.5, 0.1667, 0.5465], ["C", 0.6667, 0.5, 0.5465], ["C", 0.8333, 0.8333, 0.5465], ["C", 0.6667, 1.0, 0.5465], ["C", 0.8333, 0.3333, 0.5465], ["C", 0.0, 0.6667, 0.5465], ["C", 0.0, 0.1667, 0.5465], ["Si", 0.1667, 0.5, 0.5038], ["Si", 0.3333, 0.8333, 0.5038], ["Si", 0.1667, 1.0, 0.5038], ["Si", 0.3333, 0.3333, 0.5038], ["Si", 0.5, 0.6667, 0.5038], ["Si", 0.5, 0.1667, 0.5038], ["Si", 0.6667, 0.5, 0.5038], ["Si", 0.8333, 0.8333, 0.5038], ["Si", 0.6667, 1.0, 0.5038], ["Si", 0.8333, 0.3333, 0.5038], ["Si", 0.0, 0.6667, 0.5038], ["Si", 0.0, 0.1667, 0.5038], ["C", 0.1667, 0.6667, 0.4896], ["C", 0.3333, 0.0, 0.4896], ["C", 0.1667, 0.1667, 0.4896], ["C", 0.3333, 0.5, 0.4896], ["C", 0.5, 0.8333, 0.4896], ["C", 0.5, 0.3333, 0.4896], ["C", 0.6667, 0.6667, 0.4896], ["C", 0.8333, 0.0, 0.4896], ["C", 0.6667, 0.1667, 0.4896], ["C", 0.8333, 0.5, 0.4896], ["C", 0.0, 0.8333, 0.4896], ["C", 0.0, 0.3333, 0.4896], ["Si", 0.1667, 0.6667, 0.4471], ["Si", 0.3333, 0.0, 0.4471], ["Si", 0.1667, 0.1667, 0.4471], ["Si", 0.3333, 0.5, 0.4471], ["Si", 0.5, 0.8333, 0.4471], ["Si", 0.5, 0.3333, 0.4471], ["Si", 0.6667, 0.6667, 0.4471], ["Si", 0.8333, 0.0, 0.4471], ["Si", 0.6667, 0.1667, 0.4471], ["Si", 0.8333, 0.5, 0.4471], ["Si", 0.0, 0.8333, 0.4471], ["Si", 0.0, 0.3333, 0.4471], ["C", 1.0, 0.5, 0.433], ["C", 0.1667, 0.8333, 0.433], ["C", 0.0, 0.0, 0.433], ["C", 0.1667, 0.3333, 0.433], ["C", 0.3333, 0.6667, 0.433], ["C", 0.3333, 0.1667, 0.433], ["C", 0.5, 0.5, 0.433], ["C", 0.6667, 0.8333, 0.433], ["C", 0.5, 1.0, 0.433], ["C", 0.6667, 0.3333, 0.433], ["C", 0.8333, 0.6667, 0.433], ["C", 0.8333, 0.1667, 0.433], ["Si", 1.0, 0.5, 0.3904], ["Si", 0.1667, 0.8333, 0.3904], ["Si", 0.0, 0.0, 0.3904], ["Si", 0.1667, 0.3333, 0.3904], ["Si", 0.3333, 0.6667, 0.3904], ["Si", 0.3333, 0.1667, 0.3904], ["Si", 0.5, 0.5, 0.3904], ["Si", 0.6667, 0.8333, 0.3904], ["Si", 0.5, 1.0, 0.3904], ["Si", 0.6667, 0.3333, 0.3904], ["Si", 0.8333, 0.6667, 0.3904], ["Si", 0.8333, 0.1667, 0.3904], ["C", 0.1667, 0.6667, 0.3762], ["C", 0.3333, 0.0, 0.3762], ["C", 0.1667, 0.1667, 0.3762], ["C", 0.3333, 0.5, 0.3762], ["C", 0.5, 0.8333, 0.3762], ["C", 0.5, 0.3333, 0.3762], ["C", 0.6667, 0.6667, 0.3762], ["C", 0.8333, 0.0, 0.3762], ["C", 0.6667, 0.1667, 0.3762], ["C", 0.8333, 0.5, 0.3762], ["C", 0.0, 0.8333, 0.3762], ["C", 0.0, 0.3333, 0.3762], ["H", 0.1667, 0.6667, 0.3521], ["H", 0.3333, 0.0, 0.3521], ["H", 0.1667, 0.1667, 0.3521], ["H", 0.3333, 0.5, 0.3521], ["H", 0.5, 0.8333, 0.3521], ["H", 0.5, 0.3333, 0.3521], ["H", 0.6667, 0.6667, 0.3521], ["H", 0.8333, 0.0, 0.3521], ["H", 0.6667, 0.1667, 0.3521], ["H", 0.8333, 0.5, 0.3521], ["H", 0.0, 0.8333, 0.3521], ["H", 0.0, 0.3333, 0.3521], ["Si", 0.9981, 0.4994, 0.0014], ["Si", 0.1627, 0.8282, 0.0018], ["Si", 0.0032, 0.0036, 0.0019], ["Si", 0.1637, 0.3391, 0.9992], ["Si", 0.3353, 0.6691, 0.9981], ["Si", 0.3241, 0.1667, 0.9999], ["Si", 0.5046, 0.5012, 0.9982], ["Si", 0.668, 0.8381, 0.0013], ["Si", 0.5052, 0.0102, 0.9977], ["Si", 0.6642, 0.3274, 0.9996], ["Si", 0.8371, 0.6676, 0.002], ["Si", 0.8345, 0.1681, 0.0017], ["C", 0.1686, 0.6646, 0.0144], ["C", 0.332, 0.0005, 0.012], ["C", 0.1652, 0.1719, 0.0152], ["C", 0.3387, 0.5045, 0.0122], ["C", 0.4992, 0.8382, 0.0124], ["C", 0.4976, 0.3318, 0.0125], ["C", 0.6684, 0.6686, 0.013], ["C", 0.8347, 0.9999, 0.0149], ["C", 0.6659, 0.1667, 0.0152], ["C", 0.8297, 0.4971, 0.0144], ["C", 0.0008, 0.8348, 0.0156], ["C", 0.9991, 0.3364, 0.0154], ["Si", 0.1675, 0.6658, 0.057], ["Si", 0.3336, 0.0003, 0.0561], ["Si", 0.1665, 0.168, 0.0571], ["Si", 0.3344, 0.5009, 0.0559], ["Si", 0.4993, 0.8346, 0.0562], ["Si", 0.4992, 0.3331, 0.0562], ["Si", 0.6666, 0.6668, 0.0566], ["Si", 0.8337, 0.9999, 0.0572], ["Si", 0.6662, 0.1666, 0.057], ["Si", 0.8323, 0.4985, 0.057], ["Si", 0.0002, 0.8337, 0.0576], ["Si", 0.9999, 0.3342, 0.0572], ["C", 0.1667, 0.5, 0.0708], ["C", 0.3333, 0.8333, 0.0708], ["C", 0.1667, 1.0, 0.0708], ["C", 0.3333, 0.3333, 0.0708], ["C", 0.5, 0.6667, 0.0708], ["C", 0.5, 0.1667, 0.0708], ["C", 0.6667, 0.5, 0.0708], ["C", 0.8333, 0.8333, 0.0708], ["C", 0.6667, 1.0, 0.0708], ["C", 0.8333, 0.3333, 0.0708], ["C", 0.0, 0.6667, 0.0708], ["C", 0.0, 0.1667, 0.0708], ["Si", 0.1667, 0.5, 0.1134], ["Si", 0.3333, 0.8333, 0.1134], ["Si", 0.1667, 1.0, 0.1134], ["Si", 0.3333, 0.3333, 0.1134], ["Si", 0.5, 0.6667, 0.1134], ["Si", 0.5, 0.1667, 0.1134], ["Si", 0.6667, 0.5, 0.1134], ["Si", 0.8333, 0.8333, 0.1134], ["Si", 0.6667, 1.0, 0.1134], ["Si", 0.8333, 0.3333, 0.1134], ["Si", 0.0, 0.6667, 0.1134], ["Si", 0.0, 0.1667, 0.1134], ["C", 0.1667, 0.6667, 0.1276], ["C", 0.3333, 0.0, 0.1276], ["C", 0.1667, 0.1667, 0.1276], ["C", 0.3333, 0.5, 0.1276], ["C", 0.5, 0.8333, 0.1276], ["C", 0.5, 0.3333, 0.1276], ["C", 0.6667, 0.6667, 0.1276], ["C", 0.8333, 0.0, 0.1276], ["C", 0.6667, 0.1667, 0.1276], ["C", 0.8333, 0.5, 0.1276], ["C", 0.0, 0.8333, 0.1276], ["C", 0.0, 0.3333, 0.1276], ["Si", 0.1667, 0.6667, 0.1701], ["Si", 0.3333, 0.0, 0.1701], ["Si", 0.1667, 0.1667, 0.1701], ["Si", 0.3333, 0.5, 0.1701], ["Si", 0.5, 0.8333, 0.1701], ["Si", 0.5, 0.3333, 0.1701], ["Si", 0.6667, 0.6667, 0.1701], ["Si", 0.8333, 0.0, 0.1701], ["Si", 0.6667, 0.1667, 0.1701], ["Si", 0.8333, 0.5, 0.1701], ["Si", 0.0, 0.8333, 0.1701], ["Si", 0.0, 0.3333, 0.1701], ["C", 1.0, 0.5, 0.1842], ["C", 0.1667, 0.8333, 0.1842], ["C", 0.0, 0.0, 0.1842], ["C", 0.1667, 0.3333, 0.1842], ["C", 0.3333, 0.6667, 0.1842], ["C", 0.3333, 0.1667, 0.1842], ["C", 0.5, 0.5, 0.1842], ["C", 0.6667, 0.8333, 0.1842], ["C", 0.5, 1.0, 0.1842], ["C", 0.6667, 0.3333, 0.1842], ["C", 0.8333, 0.6667, 0.1842], ["C", 0.8333, 0.1667, 0.1842], ["Si", 1.0, 0.5, 0.2268], ["Si", 0.1667, 0.8333, 0.2268], ["Si", 0.0, 0.0, 0.2268], ["Si", 0.1667, 0.3333, 0.2268], ["Si", 0.3333, 0.6667, 0.2268], ["Si", 0.3333, 0.1667, 0.2268], ["Si", 0.5, 0.5, 0.2268], ["Si", 0.6667, 0.8333, 0.2268], ["Si", 0.5, 1.0, 0.2268], ["Si", 0.6667, 0.3333, 0.2268], ["Si", 0.8333, 0.6667, 0.2268], ["Si", 0.8333, 0.1667, 0.2268], ["C", 0.1667, 0.6667, 0.241], ["C", 0.3333, 0.0, 0.241], ["C", 0.1667, 0.1667, 0.241], ["C", 0.3333, 0.5, 0.241], ["C", 0.5, 0.8333, 0.241], ["C", 0.5, 0.3333, 0.241], ["C", 0.6667, 0.6667, 0.241], ["C", 0.8333, 0.0, 0.241], ["C", 0.6667, 0.1667, 0.241], ["C", 0.8333, 0.5, 0.241], ["C", 0.0, 0.8333, 0.241], ["C", 0.0, 0.3333, 0.241], ["H", 0.1667, 0.6667, 0.2651], ["H", 0.3333, 0.0, 0.2651], ["H", 0.1667, 0.1667, 0.2651], ["H", 0.3333, 0.5, 0.2651], ["H", 0.5, 0.8333, 0.2651], ["H", 0.5, 0.3333, 0.2651], ["H", 0.6667, 0.6667, 0.2651], ["H", 0.8333, 0.0, 0.2651], ["H", 0.6667, 0.1667, 0.2651], ["H", 0.8333, 0.5, 0.2651], ["H", 0.0, 0.8333, 0.2651], ["H", 0.0, 0.3333, 0.2651], ["O", 0.9392, 0.2728, 0.7464], ["O", 0.9926, 0.5209, 0.9635], ["P", 0.8689, 0.6037, 0.8374], ["P", 0.1562, 0.08, 0.942], ["La", 0.2285, 0.6963, 0.7038], ["La", 0.2266, 0.7081, 0.8016], ["O", 0.6583, 0.8438, 0.9644], ["La", 0.6393, 0.4763, 0.7518], ["O", 0.2295, 0.6514, 0.8561], ["O", 0.6368, 0.9696, 0.8538], ["O", 0.4548, 0.4878, 0.9068], ["P", 0.1157, 0.1844, 0.6763], ["O", 0.442, 0.2391, 0.7792], ["O", 0.796, 0.965, 0.9173], ["O", 0.807, 0.6834, 0.8136], ["O", 0.8302, 0.1925, 0.6526], ["O", 0.9034, 0.9059, 0.7761], ["O", 0.01, 0.4347, 0.8819], ["O", 0.5146, 0.7019, 0.8366], ["O", 0.8318, 0.163, 0.9664], ["P", 0.3542, 0.0076, 0.6665], ["O", 0.5291, 0.5056, 0.961], ["O", 0.2171, 0.4078, 0.8658], ["O", 0.3616, 0.1447, 0.6516], ["O", 0.4564, 0.4471, 0.8323], ["O", 0.5689, 0.177, 0.8204], ["O", 0.4856, 0.0024, 0.6514], ["O", 0.752, 0.8902, 0.8165], ["O", 0.0068, 0.9343, 0.8269], ["O", 0.6315, 0.4446, 0.697], ["La", 0.7633, 0.932, 0.7018], ["O", 0.5284, 0.0715, 0.7662], ["O", 0.1142, 0.8724, 0.752], ["La", 0.4927, 0.3333, 0.8728], ["O", 0.8618, 0.6651, 0.9651], ["O", 0.9657, 0.4666, 0.6539], ["La", 0.9887, 0.9227, 0.8834], ["O", 0.3107, 0.8308, 0.9182], ["O", 0.309, 0.5429, 0.8044], ["O", 0.6412, 0.6778, 0.6985], ["O", 0.1533, 0.9626, 0.9234], ["O", 0.7412, 0.4545, 0.8458], ["O", 0.852, 0.6711, 0.7444], ["P", 0.826, 0.3278, 0.6675], ["O", 0.2934, 0.1595, 0.963], ["P", 0.0813, 0.3086, 0.7289], ["O", 0.9829, 0.1661, 0.8657], ["O", 0.0053, 0.1924, 0.7001], ["O", 0.5219, 0.0396, 0.9604], ["O", 0.9788, 0.5888, 0.819], ["O", 0.2098, 0.8738, 0.6531], ["O", 0.2522, 0.5706, 0.909], ["O", 0.021, 0.0085, 0.9649], ["O", 0.9065, 0.3019, 0.8008], ["O", 0.9918, 0.6646, 0.9173], ["P", 0.5823, 0.5292, 0.9271], ["O", 0.1514, 0.3514, 0.9641], ["O", 0.7852, 0.6365, 0.6561], ["P", 0.1372, 0.2431, 0.8516], ["O", 0.5513, 0.5956, 0.7852], ["O", 0.225, 0.1763, 0.8641], ["P", 0.672, 0.834, 0.9302], ["O", 0.5163, 0.7803, 0.9169], ["P", 0.8716, 0.8518, 0.8076], ["P", 0.9235, 0.381, 0.771], ["O", 0.3561, 0.9884, 0.699], ["La", 0.1622, 0.0859, 0.78], ["P", 0.6443, 0.5664, 0.6781], ["O", 0.3405, 0.6753, 0.96], ["O", 0.1601, 0.4525, 0.7139], ["P", 0.5013, 0.9081, 0.7625], ["O", 0.0114, 0.046, 0.6562], ["O", 0.7105, 0.1934, 0.9175], ["P", 0.1714, 0.5236, 0.876], ["O", 0.6927, 0.3254, 0.6515], ["O", 0.6175, 0.9235, 0.741], ["O", 0.9517, 0.902, 0.7146], ["O", 0.1299, 0.1759, 0.9212], ["O", 0.2332, 0.1842, 0.6926], ["O", 0.3171, 0.9937, 0.8023], ["O", 0.6543, 0.3064, 0.9627], ["P", 0.4556, 0.5639, 0.8126], ["O", 0.1687, 0.2634, 0.7473], ["P", 0.3484, 0.7225, 0.9261], ["P", 0.4659, 0.1218, 0.7937], ["O", 0.5148, 0.5072, 0.6545], ["P", 0.5893, 0.1792, 0.9376], ["P", 0.9887, 0.7932, 0.7295], ["O", 0.0628, 0.5232, 0.7666], ["P", 0.9949, 0.6622, 0.9498], ["O", 0.8176, 0.3184, 0.6999], ["O", 0.1309, 0.7914, 0.9656], ["O", 0.6808, 0.8615, 0.6534], ["O", 0.4955, 0.8581, 0.7943], ["O", 0.3496, 0.8074, 0.7492], ["O", 0.158, 0.3154, 0.6542], ["La", 0.9701, 0.2672, 0.9268], ["O", 0.785, 0.3797, 0.7637], ["O", 0.3196, 0.6716, 0.6561], ["O", 0.4728, 0.1791, 0.9188], ["O", 0.9319, 0.7043, 0.8636], ["La", 0.7913, 0.2322, 0.8449], ["O", 0.0347, 0.7219, 0.7048], ["O", 0.134, 0.2437, 0.818], ["P", 0.6551, 0.8424, 0.8464], ["O", 0.6949, 0.7017, 0.9257], ["O", 0.7346, 0.802, 0.8686], ["O", 0.6696, 0.4652, 0.9161]]}, "structure_after_r2scan": {"lattice_angstrom": [[9.228, 5.328, 0.0], [-9.228, 5.328, 0.0], [0.0, 0.0, 44.4]], "sites_fractional": [["Si", 0.9973, 0.4982, 0.6163], ["Si", 0.1699, 0.8362, 0.6165], ["Si", 0.0017, 0.0066, 0.6186], ["Si", 0.1669, 0.332, 0.6168], ["Si", 0.3319, 0.6673, 0.6206], ["Si", 0.3389, 0.1631, 0.6153], ["Si", 0.5008, 0.5022, 0.6172], ["Si", 0.6682, 0.8384, 0.6189], ["Si", 0.4991, 0.9969, 0.6146], ["Si", 0.6695, 0.3315, 0.6151], ["Si", 0.8213, 0.6601, 0.6194], ["Si", 0.833, 0.1687, 0.6156], ["C", 0.1644, 0.6662, 0.6042], ["C", 0.3332, 0.9978, 0.6004], ["C", 0.1707, 0.1664, 0.6034], ["C", 0.3326, 0.4998, 0.6045], ["C", 0.499, 0.8309, 0.6034], ["C", 0.5023, 0.3344, 0.6035], ["C", 0.665, 0.6688, 0.6032], ["C", 0.8367, 0.0039, 0.6033], ["C", 0.6655, 0.1642, 0.6015], ["C", 0.8329, 0.502, 0.6026], ["C", 0.9959, 0.8325, 0.6071], ["C", 0.0018, 0.3342, 0.6024], ["Si", 0.1664, 0.6665, 0.5611], ["Si", 0.3332, 0.9992, 0.5593], ["Si", 0.1672, 0.1664, 0.5606], ["Si", 0.3334, 0.5006, 0.5613], ["Si", 0.4995, 0.832, 0.561], ["Si", 0.5005, 0.3337, 0.5605], ["Si", 0.6663, 0.6673, 0.5609], ["Si", 0.8339, 0.0007, 0.5608], ["Si", 0.6663, 0.1657, 0.5597], ["Si", 0.8333, 0.5011, 0.5604], ["Si", 0.9984, 0.8327, 0.5617], ["Si", 0.0006, 0.3336, 0.5602], ["C", 0.1667, 0.5, 0.5465], ["C", 0.3333, 0.8333, 0.5465], ["C", 0.1667, 1.0, 0.5465], ["C", 0.3333, 0.3333, 0.5465], ["C", 0.5, 0.6667, 0.5465], ["C", 0.5, 0.1667, 0.5465], ["C", 0.6667, 0.5, 0.5465], ["C", 0.8333, 0.8333, 0.5465], ["C", 0.6667, 1.0, 0.5465], ["C", 0.8333, 0.3333, 0.5465], ["C", 0.0, 0.6667, 0.5465], ["C", 0.0, 0.1667, 0.5465], ["Si", 0.1667, 0.5, 0.5038], ["Si", 0.3333, 0.8333, 0.5038], ["Si", 0.1667, 1.0, 0.5038], ["Si", 0.3333, 0.3333, 0.5038], ["Si", 0.5, 0.6667, 0.5038], ["Si", 0.5, 0.1667, 0.5038], ["Si", 0.6667, 0.5, 0.5038], ["Si", 0.8333, 0.8333, 0.5038], ["Si", 0.6667, 1.0, 0.5038], ["Si", 0.8333, 0.3333, 0.5038], ["Si", 0.0, 0.6667, 0.5038], ["Si", 0.0, 0.1667, 0.5038], ["C", 0.1667, 0.6667, 0.4896], ["C", 0.3333, 0.0, 0.4896], ["C", 0.1667, 0.1667, 0.4896], ["C", 0.3333, 0.5, 0.4896], ["C", 0.5, 0.8333, 0.4896], ["C", 0.5, 0.3333, 0.4896], ["C", 0.6667, 0.6667, 0.4896], ["C", 0.8333, 0.0, 0.4896], ["C", 0.6667, 0.1667, 0.4896], ["C", 0.8333, 0.5, 0.4896], ["C", 0.0, 0.8333, 0.4896], ["C", 0.0, 0.3333, 0.4896], ["Si", 0.1667, 0.6667, 0.4471], ["Si", 0.3333, 0.0, 0.4471], ["Si", 0.1667, 0.1667, 0.4471], ["Si", 0.3333, 0.5, 0.4471], ["Si", 0.5, 0.8333, 0.4471], ["Si", 0.5, 0.3333, 0.4471], ["Si", 0.6667, 0.6667, 0.4471], ["Si", 0.8333, 0.0, 0.4471], ["Si", 0.6667, 0.1667, 0.4471], ["Si", 0.8333, 0.5, 0.4471], ["Si", 0.0, 0.8333, 0.4471], ["Si", 0.0, 0.3333, 0.4471], ["C", 1.0, 0.5, 0.433], ["C", 0.1667, 0.8333, 0.433], ["C", 0.0, 0.0, 0.433], ["C", 0.1667, 0.3333, 0.433], ["C", 0.3333, 0.6667, 0.433], ["C", 0.3333, 0.1667, 0.433], ["C", 0.5, 0.5, 0.433], ["C", 0.6667, 0.8333, 0.433], ["C", 0.5, 1.0, 0.433], ["C", 0.6667, 0.3333, 0.433], ["C", 0.8333, 0.6667, 0.433], ["C", 0.8333, 0.1667, 0.433], ["Si", 1.0, 0.5, 0.3904], ["Si", 0.1667, 0.8333, 0.3904], ["Si", 0.0, 0.0, 0.3904], ["Si", 0.1667, 0.3333, 0.3904], ["Si", 0.3333, 0.6667, 0.3904], ["Si", 0.3333, 0.1667, 0.3904], ["Si", 0.5, 0.5, 0.3904], ["Si", 0.6667, 0.8333, 0.3904], ["Si", 0.5, 1.0, 0.3904], ["Si", 0.6667, 0.3333, 0.3904], ["Si", 0.8333, 0.6667, 0.3904], ["Si", 0.8333, 0.1667, 0.3904], ["C", 0.1667, 0.6667, 0.3762], ["C", 0.3333, 0.0, 0.3762], ["C", 0.1667, 0.1667, 0.3762], ["C", 0.3333, 0.5, 0.3762], ["C", 0.5, 0.8333, 0.3762], ["C", 0.5, 0.3333, 0.3762], ["C", 0.6667, 0.6667, 0.3762], ["C", 0.8333, 0.0, 0.3762], ["C", 0.6667, 0.1667, 0.3762], ["C", 0.8333, 0.5, 0.3762], ["C", 0.0, 0.8333, 0.3762], ["C", 0.0, 0.3333, 0.3762], ["H", 0.1667, 0.6667, 0.3521], ["H", 0.3333, 0.0, 0.3521], ["H", 0.1667, 0.1667, 0.3521], ["H", 0.3333, 0.5, 0.3521], ["H", 0.5, 0.8333, 0.3521], ["H", 0.5, 0.3333, 0.3521], ["H", 0.6667, 0.6667, 0.3521], ["H", 0.8333, 0.0, 0.3521], ["H", 0.6667, 0.1667, 0.3521], ["H", 0.8333, 0.5, 0.3521], ["H", 0.0, 0.8333, 0.3521], ["H", 0.0, 0.3333, 0.3521], ["Si", 0.9976, 0.4982, 0.0012], ["Si", 0.1627, 0.8272, 0.0017], ["Si", 0.0028, 0.0024, 0.0017], ["Si", 0.1626, 0.3372, 0.999], ["Si", 0.3341, 0.6666, 0.9978], ["Si", 0.324, 0.1653, 0.0], ["Si", 0.5038, 0.499, 0.9982], ["Si", 0.6672, 0.8358, 0.0009], ["Si", 0.5047, 0.0077, 0.9979], ["Si", 0.6633, 0.3252, 0.9996], ["Si", 0.8364, 0.6664, 0.002], ["Si", 0.8338, 0.1665, 0.0015], ["C", 0.1685, 0.6636, 0.0144], ["C", 0.3319, 0.9992, 0.0122], ["C", 0.1648, 0.1703, 0.0152], ["C", 0.3379, 0.5026, 0.0121], ["C", 0.4985, 0.8359, 0.0123], ["C", 0.4973, 0.3304, 0.0127], ["C", 0.6677, 0.6671, 0.0131], ["C", 0.8339, 0.9979, 0.0147], ["C", 0.6657, 0.1652, 0.0153], ["C", 0.8289, 0.4957, 0.0144], ["C", 0.0006, 0.8339, 0.0156], ["C", 0.9984, 0.3351, 0.0154], ["Si", 0.1676, 0.6655, 0.0568], ["Si", 0.3333, 0.9999, 0.056], ["Si", 0.1663, 0.1678, 0.057], ["Si", 0.3343, 0.5006, 0.0556], ["Si", 0.4992, 0.8341, 0.0559], ["Si", 0.499, 0.3327, 0.0561], ["Si", 0.6667, 0.6666, 0.0564], ["Si", 0.8336, 0.9995, 0.0569], ["Si", 0.6662, 0.1663, 0.0569], ["Si", 0.832, 0.4981, 0.0568], ["Si", 0.0, 0.8336, 0.0574], ["Si", 0.9997, 0.3339, 0.057], ["C", 0.1667, 0.5, 0.0708], ["C", 0.3333, 0.8333, 0.0708], ["C", 0.1667, 1.0, 0.0708], ["C", 0.3333, 0.3333, 0.0708], ["C", 0.5, 0.6667, 0.0708], ["C", 0.5, 0.1667, 0.0708], ["C", 0.6667, 0.5, 0.0708], ["C", 0.8333, 0.8333, 0.0708], ["C", 0.6667, 1.0, 0.0708], ["C", 0.8333, 0.3333, 0.0708], ["C", 0.0, 0.6667, 0.0708], ["C", 0.0, 0.1667, 0.0708], ["Si", 0.1667, 0.5, 0.1134], ["Si", 0.3333, 0.8333, 0.1134], ["Si", 0.1667, 1.0, 0.1134], ["Si", 0.3333, 0.3333, 0.1134], ["Si", 0.5, 0.6667, 0.1134], ["Si", 0.5, 0.1667, 0.1134], ["Si", 0.6667, 0.5, 0.1134], ["Si", 0.8333, 0.8333, 0.1134], ["Si", 0.6667, 1.0, 0.1134], ["Si", 0.8333, 0.3333, 0.1134], ["Si", 0.0, 0.6667, 0.1134], ["Si", 0.0, 0.1667, 0.1134], ["C", 0.1667, 0.6667, 0.1276], ["C", 0.3333, 0.0, 0.1276], ["C", 0.1667, 0.1667, 0.1276], ["C", 0.3333, 0.5, 0.1276], ["C", 0.5, 0.8333, 0.1276], ["C", 0.5, 0.3333, 0.1276], ["C", 0.6667, 0.6667, 0.1276], ["C", 0.8333, 0.0, 0.1276], ["C", 0.6667, 0.1667, 0.1276], ["C", 0.8333, 0.5, 0.1276], ["C", 0.0, 0.8333, 0.1276], ["C", 0.0, 0.3333, 0.1276], ["Si", 0.1667, 0.6667, 0.1701], ["Si", 0.3333, 0.0, 0.1701], ["Si", 0.1667, 0.1667, 0.1701], ["Si", 0.3333, 0.5, 0.1701], ["Si", 0.5, 0.8333, 0.1701], ["Si", 0.5, 0.3333, 0.1701], ["Si", 0.6667, 0.6667, 0.1701], ["Si", 0.8333, 0.0, 0.1701], ["Si", 0.6667, 0.1667, 0.1701], ["Si", 0.8333, 0.5, 0.1701], ["Si", 0.0, 0.8333, 0.1701], ["Si", 0.0, 0.3333, 0.1701], ["C", 1.0, 0.5, 0.1842], ["C", 0.1667, 0.8333, 0.1842], ["C", 0.0, 0.0, 0.1842], ["C", 0.1667, 0.3333, 0.1842], ["C", 0.3333, 0.6667, 0.1842], ["C", 0.3333, 0.1667, 0.1842], ["C", 0.5, 0.5, 0.1842], ["C", 0.6667, 0.8333, 0.1842], ["C", 0.5, 1.0, 0.1842], ["C", 0.6667, 0.3333, 0.1842], ["C", 0.8333, 0.6667, 0.1842], ["C", 0.8333, 0.1667, 0.1842], ["Si", 1.0, 0.5, 0.2268], ["Si", 0.1667, 0.8333, 0.2268], ["Si", 0.0, 0.0, 0.2268], ["Si", 0.1667, 0.3333, 0.2268], ["Si", 0.3333, 0.6667, 0.2268], ["Si", 0.3333, 0.1667, 0.2268], ["Si", 0.5, 0.5, 0.2268], ["Si", 0.6667, 0.8333, 0.2268], ["Si", 0.5, 1.0, 0.2268], ["Si", 0.6667, 0.3333, 0.2268], ["Si", 0.8333, 0.6667, 0.2268], ["Si", 0.8333, 0.1667, 0.2268], ["C", 0.1667, 0.6667, 0.241], ["C", 0.3333, 0.0, 0.241], ["C", 0.1667, 0.1667, 0.241], ["C", 0.3333, 0.5, 0.241], ["C", 0.5, 0.8333, 0.241], ["C", 0.5, 0.3333, 0.241], ["C", 0.6667, 0.6667, 0.241], ["C", 0.8333, 0.0, 0.241], ["C", 0.6667, 0.1667, 0.241], ["C", 0.8333, 0.5, 0.241], ["C", 0.0, 0.8333, 0.241], ["C", 0.0, 0.3333, 0.241], ["H", 0.1667, 0.6667, 0.2651], ["H", 0.3333, 0.0, 0.2651], ["H", 0.1667, 0.1667, 0.2651], ["H", 0.3333, 0.5, 0.2651], ["H", 0.5, 0.8333, 0.2651], ["H", 0.5, 0.3333, 0.2651], ["H", 0.6667, 0.6667, 0.2651], ["H", 0.8333, 0.0, 0.2651], ["H", 0.6667, 0.1667, 0.2651], ["H", 0.8333, 0.5, 0.2651], ["H", 0.0, 0.8333, 0.2651], ["H", 0.0, 0.3333, 0.2651], ["O", 0.9307, 0.257, 0.7451], ["O", 0.9921, 0.5198, 0.9634], ["P", 0.8643, 0.5815, 0.8373], ["P", 0.1574, 0.0791, 0.9419], ["La", 0.2246, 0.6825, 0.7042], ["La", 0.2206, 0.6893, 0.8008], ["O", 0.6558, 0.8374, 0.964], ["La", 0.6299, 0.4548, 0.7519], ["O", 0.2275, 0.6385, 0.8556], ["O", 0.6359, 0.9516, 0.8534], ["O", 0.4528, 0.4797, 0.9071], ["P", 0.1163, 0.1824, 0.6761], ["O", 0.4371, 0.2183, 0.7786], ["O", 0.7941, 0.9584, 0.9169], ["O", 0.8028, 0.6615, 0.8137], ["O", 0.8322, 0.1947, 0.6528], ["O", 0.9008, 0.8816, 0.7757], ["O", 0.0096, 0.4231, 0.882], ["O", 0.5136, 0.6831, 0.837], ["O", 0.8312, 0.1608, 0.9663], ["P", 0.3505, 0.003, 0.6669], ["O", 0.5294, 0.5021, 0.9612], ["O", 0.2146, 0.3947, 0.8649], ["O", 0.3584, 0.1403, 0.6518], ["O", 0.4524, 0.4286, 0.8317], ["O", 0.5631, 0.1575, 0.8204], ["O", 0.4827, 0.9991, 0.6519], ["O", 0.7497, 0.8698, 0.816], ["O", 0.004, 0.9134, 0.8266], ["O", 0.6217, 0.4331, 0.6962], ["La", 0.7695, 0.9189, 0.7036], ["O", 0.527, 0.0528, 0.7664], ["O", 0.1092, 0.8362, 0.7525], ["La", 0.4888, 0.3212, 0.8732], ["O", 0.8622, 0.6647, 0.9651], ["O", 0.9684, 0.4687, 0.6535], ["La", 0.9893, 0.9018, 0.8829], ["O", 0.3098, 0.8226, 0.917], ["O", 0.3062, 0.5267, 0.8043], ["O", 0.6351, 0.6689, 0.6983], ["O", 0.1543, 0.9605, 0.9239], ["O", 0.7349, 0.4342, 0.8462], ["O", 0.8427, 0.6503, 0.7431], ["P", 0.8294, 0.3307, 0.6675], ["O", 0.2938, 0.158, 0.9632], ["P", 0.0764, 0.2944, 0.7293], ["O", 0.9807, 0.1529, 0.8647], ["O", 0.002, 0.1825, 0.6996], ["O", 0.5211, 0.0347, 0.9607], ["O", 0.9722, 0.5631, 0.8191], ["O", 0.2071, 0.8695, 0.6532], ["O", 0.2517, 0.5611, 0.9086], ["O", 0.0216, 0.0087, 0.9647], ["O", 0.9033, 0.2795, 0.8], ["O", 0.9914, 0.6638, 0.9174], ["P", 0.5808, 0.5224, 0.9271], ["O", 0.1482, 0.3498, 0.9641], ["O", 0.7798, 0.6289, 0.6562], ["P", 0.1356, 0.228, 0.8511], ["O", 0.5485, 0.5792, 0.785], ["O", 0.2227, 0.1627, 0.8648], ["P", 0.6706, 0.8271, 0.9298], ["O", 0.5148, 0.772, 0.9166], ["P", 0.8684, 0.8297, 0.8074], ["P", 0.9159, 0.3616, 0.7709], ["O", 0.3511, 0.9851, 0.6994], ["La", 0.1564, 0.0624, 0.7793], ["P", 0.6378, 0.5574, 0.678], ["O", 0.3381, 0.6709, 0.9597], ["O", 0.1612, 0.4395, 0.715], ["P", 0.5056, 0.8916, 0.7632], ["O", 0.0156, 0.042, 0.6562], ["O", 0.7082, 0.1874, 0.9177], ["P", 0.1705, 0.5108, 0.8754], ["O", 0.6948, 0.3259, 0.6516], ["O", 0.6311, 0.9136, 0.7437], ["O", 0.9604, 0.889, 0.7155], ["O", 0.1355, 0.1774, 0.9212], ["O", 0.2374, 0.1906, 0.6924], ["O", 0.3123, 0.9738, 0.8018], ["O", 0.6513, 0.3009, 0.9629], ["P", 0.4524, 0.5471, 0.8125], ["O", 0.1566, 0.2422, 0.748], ["P", 0.3464, 0.714, 0.9254], ["P", 0.4616, 0.1022, 0.7934], ["O", 0.5095, 0.5027, 0.6542], ["P", 0.5877, 0.1735, 0.9378], ["P", 0.9846, 0.769, 0.7294], ["O", 0.0544, 0.5042, 0.7665], ["P", 0.9949, 0.6611, 0.9499], ["O", 0.8249, 0.3271, 0.6999], ["O", 0.1308, 0.7897, 0.9656], ["O", 0.6853, 0.8618, 0.654], ["O", 0.4914, 0.8388, 0.7949], ["O", 0.3601, 0.7913, 0.7475], ["O", 0.1531, 0.3121, 0.654], ["La", 0.9685, 0.258, 0.9263], ["O", 0.776, 0.3593, 0.7648], ["O", 0.3189, 0.6674, 0.656], ["O", 0.4693, 0.1709, 0.9193], ["O", 0.9294, 0.6834, 0.8632], ["La", 0.7868, 0.2128, 0.8441], ["O", 0.0255, 0.6983, 0.7036], ["O", 0.1373, 0.2256, 0.8176], ["P", 0.6544, 0.8245, 0.846], ["O", 0.6938, 0.695, 0.9256], ["O", 0.7353, 0.7869, 0.8685], ["O", 0.6683, 0.4582, 0.9166]]}, "definitions": "The barrier for holes is the channel's valence edge less the insulator's, and that for electrons is the insulator's conduction edge less the channel's. By our own rule, the glass's valence edge passes over one filled level for every 20 anions, which in oxides usually puts it 0.2 to 0.7 eV under the highest, and with nitrogen can put it further. Its conduction edge passes over up to as many empty levels that are spread over fewer than ten atoms.", "run_times": ["r²SCAN and HSE06 on the channel's crystal (8 atoms): 8 s on 16 vCPUs (Intel Xeon).", "melt, quench and vibrations of the glass with PET-MAD, 6 runs (109 atoms): 2,513 to 5,210 s each on 4 vCPUs (AMD EPYC).", "r²SCAN relaxation of the glass in the DFT code, 6 runs (109 atoms): 321 to 1,168 s each on 16 vCPUs (AMD EPYC, Intel Xeon).", "levels of the glass in the DFT code, once with HSE06 and twice with dielectric-dependent PBE0, 6 runs (109 atoms): 305 to 1,242 s each on 16 vCPUs (AMD EPYC, Intel Xeon).", "melt and quench of the insulator on the channel with PET-MAD, 10 runs (276 atoms): 651 to 3,178 s each on 16 vCPUs (AMD EPYC, Intel Xeon).", "r²SCAN relaxation of the stack in the DFT code, 10 runs (372 atoms): 273 to 530 s each on 16 vCPUs (AMD EPYC, Intel Xeon)."]}